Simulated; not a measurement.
{"formula": "Cs3LiHg2Cl9", "space_group": "P-3m1", "property": "relaxed structure and formation energy", "method": {"name": "r²SCAN+rVV10", "program": "dft"}, "notes": ["A learned potential took the relaxation's first steps, and DFT finished it. No distortion of lower symmetry was looked for, except any that an order of spins or orbitals brings, so the crystal may be unstable against one.", "The values with spin–orbit coupling rest on a further run, with no atom moved. All the others leave it out.", "The hull is built from a list of measured and predicted phases of these elements, in the same method. Most of those were relaxed by a learned potential and then loosely by DFT, which in a few left the potential's cell as it was.", "The states at the Fermi level are averaged over about 0.1 eV.", "A label such as Cs1 counts that element's sites, in the structure's order.", "The formation energy is relative to bcc Cs, bcc Li, solid Hg and Cl₂ molecules.", "Our list of phases has no other structure of this formula, so none was compared."], "caution": "Some of these results are doubtful; see the notes after them.", "values": {"formation_energy_eV_per_atom": -1.596, "energy_above_hull_meV_per_atom": 24, "cohesive_energy_eV_per_atom": 2.75, "band_gap_eV": 0.0, "states_at_fermi_level_per_eV_per_atom": 0.54, "unenhanced_sommerfeld_coefficient_mJ_per_K2_per_mol_of_atoms": 1.27, "density_g_per_cm3": 4.51, "volume_Å3_per_atom": 27.63, "magnetic_order": "none", "formation_energy_with_spin_orbit_eV_per_atom": -1.596, "band_gap_with_spin_orbit_eV": 0.0, "states_at_fermi_level_with_spin_orbit_per_eV_per_atom": 0.53, "dimensions_of_bonding": 3, "is_polar": false, "nearest_neighbours_Å": {"Li–Cl": 2.54, "Hg–Cl": 2.56, "Cs–Cl": 3.63}, "neighbours": {"Cs1": "12 Cl (6 at 3.63 and 6 at 3.65 Å) [CsCl₁₂ cuboctahedron]", "Cs2": "12 Cl (9 at 3.65 and 3 at 3.71 Å) [CsCl₁₂ cuboctahedron]", "Li": "6 Cl at 2.54 Å [LiCl₆ octahedron]", "Hg": "6 Cl (3 at 2.56 and 3 at 2.65 Å) [HgCl₆ octahedron, angles 87 to 94°]", "Cl1": "2 Hg at 2.65 Å (180° apart) and 4 Cs (2 at 3.65 and 2 at 3.71 Å)", "Cl2": "1 Li at 2.54 Å, 1 Hg at 2.56 Å and 4 Cs (1 at 3.63 and 3 at 3.65 Å)"}, "lowest_mixture_of_other_formulas": [{"formula": "Cs3Hg2Cl7", "space_group": "I4/mmm", "share_of_atoms": 0.4, "formation_energy_eV_per_atom": -1.645, "structure_is_from": "Alexandria"}, {"formula": "CsHgCl3", "space_group": "P3_2", "share_of_atoms": 0.333, "formation_energy_eV_per_atom": -1.502, "structure_is_from": "the Materials Project"}, {"formula": "CsCl3", "space_group": "Pnma", "share_of_atoms": 0.133, "formation_energy_eV_per_atom": -1.332, "structure_is_by_analogy": true}, {"formula": "LiCl", "space_group": "Fm-3m", "share_of_atoms": 0.133, "formation_energy_eV_per_atom": -2.126, "structure_is_from": "the Materials Project"}], "energy_above_that_mixture_meV_per_atom": 24}, "structure": {"cell": {"a": 7.298, "c": 8.984}, "sites": [["Cs", "1a", 0, 0, 0], ["Cs", "2d", "1/3", "2/3", 0.3393], ["Li", "1b", 0, 0, 0.5], ["Hg", "2d", "1/3", "2/3", 0.8211], ["Cl", "3e", 0.5, 0, 0], ["Cl", "6i", 0.1625, 0.8375, 0.6671]], "relaxed_in": "r²SCAN+rVV10", "before_relaxation": {"source": "a calculated one from the Alexandria database", "space_group": "P-3m1", "cell": {"a": 7.476, "c": 9.207}, "sites": [["Cs", "1a", 0, 0, 0], ["Cs", "2d", "1/3", "2/3", 0.34], ["Li", "1b", 0, 0, 0.5], ["Hg", "2d", "1/3", "2/3", 0.8217], ["Cl", "3e", 0.5, 0, 0], ["Cl", "6i", 0.1638, 0.8362, 0.6684]]}}, "notes_on_the_results": {"notes": ["Through its 6 Cl, Li shares corners with 6 Hg. Through its 6 Cl, Hg shares corners with 3 Li and 3 Hg (Hg–Cl–Hg 180°). That count leaves out Cs.", "No lower state came from starting with parallel spins.", "Its Fermi level lies about 0.1 eV below a gap of about 1.7 eV, with 1 hole between them for every 15 atoms.", "By the formula's charges, there are holes on its Hg or its anions, which r²SCAN+rVV10 may spread too far. So the real crystal may have moments or a gap, as most other salts with such holes do in our calculations."], "on_the_method": {"known_error": "On compounds with a large volume per atom in our tests, it missed measured formation enthalpies by 0.06 eV per atom and volumes by 1.7% on average. Its competing phases and elements may have used any of our builds. Put on one zero, their energies agreed within 0.13 meV per atom in nine of ten, but about one magnetic run in fifty ended in another state."}}, "run_times": {"relaxation_and_ground_state": ["The learned potential PET-MAD, first guess at the structure, which DFT may not use (15 atoms): 15 s on 4 vCPUs (Intel Xeon).", "r²SCAN+rVV10 single point, 2 runs (15 atoms): 5 s (4×4×4 k-mesh, light settings) and 9 s (18 k-points, spin-polarised) on 4 vCPUs (AMD EPYC).", "r²SCAN+rVV10 single point, 3 runs (15 atoms): from 5 s (288 k-points) to 24 s (4×4×4 k-mesh, spin-polarised, light settings) on 16 vCPUs, summing to 35 s.", "r²SCAN+rVV10 relaxation (15 atoms, 100 k-points, 5 steps): 15 s on 16 vCPUs (Intel Xeon).", "r²SCAN+rVV10 single point with band energies (15 atoms, 144 k-points, bands at 74 k-points): 14 s on 16 vCPUs (Intel Xeon).", "r²SCAN+rVV10 single point with density of states (15 atoms, 4×4×4 k-mesh, 8×8×8 k-mesh for the density of states): 6 s on 16 vCPUs (AMD EPYC).", "r²SCAN+rVV10+SOC single point with density of states (15 atoms, 4×4×4 k-mesh, 8×8×8 k-mesh for the density of states): 16 s on 16 vCPUs (AMD EPYC).", "Together these used 25 vCPU-minutes."]}}